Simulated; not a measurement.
{"formula": "C6H6NNaO3S", "space_group": "P2_1/c", "property": "point defect", "of": {"defect": "F on O's site", "site": ["O", "4e", 0.0888, 0.242, 0.4555]}, "method": {"name": "HSE06 supercell at one k-point, with the atoms held where r²SCAN+rVV10 left them after a search in PBEsol, and corrected for its size", "program": "VASP 6.6.1, with our DFT code for the band gap and the permittivities, and pydefect 0.10.1 for the correction", "known_error": "Twenty donors' levels were 0.13 eV from measured ones on average, but the eight deeper than 0.1 eV were 0.3 off and the worst 1.2; it binds localised holes less deeply than our study in r²SCAN, by up to 2 eV in the widest gaps."}, "notes": ["Charges from +1 to −1 were calculated, in a supercell of 144 atoms whose images lie 9.8 Å apart. There, at one mean-value k-point, away from Γ, VASP relaxed 13 defect structures with PBEsol, and then, with r²SCAN+rVV10, the best at each charge that the defect held. A relaxation stops, often at its first step in the second functional, once it is predicted to gain under 4 meV more in the first or 8 meV in the second, and that gain is counted. One that runs out of steps may have up to 50 meV left. The size correction (after Kumagai and Oba) uses a static permittivity of 3.8 to 4.6 by axis. Of three sites it is on the one that is lowest at a charge of +1, by 0.05 and 0.21 eV in PBEsol. Its other charges were started only there, and on another site its levels may differ.", "Only the nearest neighbours are listed, so longer bonds may be left out.", "The remaining notes are on the crystal's structure and ground state.", "The gap in r²SCAN+rVV10 is typically 20 to 30% too narrow, by our tests."], "caution": "Some of these results are doubtful; see the notes after them.", "structure": {"cell": {"a": 13.812, "b": 4.894, "c": 11.263, "beta": 98.41}, "sites": [["Na", "4e", 0.054, 0.0163, 0.134], ["C", "4e", 0.2431, 0.4999, 0.8924], ["C", "4e", 0.2557, 0.1759, 0.2969], ["C", "4e", 0.3188, 0.6688, 0.9445], ["C", "4e", 0.3456, 0.1692, 0.2533], ["C", "4e", 0.4081, 0.6682, 0.9017], ["C", "4e", 0.4204, 0.5002, 0.8051], ["O", "4e", 0.0653, 0.6667, 0.8329], ["O", "4e", 0.0888, 0.242, 0.4555], ["O", "4e", 0.1391, 0.7015, 0.043], ["N", "4e", 0.1799, 0.1629, 0.7434], ["H", "4e", 0.1373, 0.0795, 0.7999], ["H", "4e", 0.1965, 0.0245, 0.6826], ["H", "4e", 0.3061, 0.6973, 0.5174], ["H", "4e", 0.3556, 0.1982, 0.6787], ["H", "4e", 0.4673, 0.7027, 0.443], ["H", "4e", 0.4896, 0.4985, 0.7703], ["S", "4e", 0.1257, 0.5327, 0.9353]], "relaxed_in": "r²SCAN+rVV10", "starting_structure": "a measured one from the Crystallography Open Database"}, "values": {"host_band_gap_eV": 4.13, "stable_charges": [1, -1], "transition_levels": [{"charges": "+1/-1", "above_valence_band_eV": 1.93, "below_conduction_band_eV": 2.2}]}, "ground_state": {"method": "r²SCAN+rVV10", "program": "our DFT code", "energy_above_hull_meV_per_atom": 165, "magnetic_order": "none"}, "notes_on_the_results": {"notes": ["VASP then ran HSE06 on three of the defect's structures and on the perfect cell, with the atoms held. Those are the states that were stable in r²SCAN or might become so, and the hybrid hasn't tested any other charge. The valence-band top is the perfect cell's highest level, moved by r²SCAN's step from its k-point to the true top, and the gap of 4.1 eV is HSE06's by our DFT code.", "As the Fermi level rises through the gap, the defect's charge goes from +1 to −1. (+1/−1) lies 1.93 eV above the valence-band top and 2.20 eV below the conduction-band bottom. It takes more than one electron at once (negative U), and there the charge 0 lies 0.16 eV higher.", "Counting from the valence-band top, the study from r²SCAN+rVV10's energies, in the same gap, has (+1/0) unsettled at 0.85 eV; (0/−1) at 2.72 eV. That study's energy at a charge of 0 isn't plain r²SCAN's, whose self-interaction tends to spread a carrier. The trapped hole's energy is taken from its orbital, as calculated in the same structure without that carrier.", "At a charge of +1, it has 1 S at 1.60 Å, where O had 1 S at 1.47 Å, and lies 0.3 Å off the site. At a charge of −1, it has 1 H at 1.57 Å, where O had 1 S at 1.47 Å (of which 1 S is now 2.63 Å away), and lies 0.8 Å off the site, and one O atom has moved 1.0 Å away from the defect's site.", "At a charge of 0, HSE06 leaves a force of 1.4 eV/Å, net of any in the perfect cell, on an atom of a localised state that misses being stable by 0.16 eV, so that state might gain up to some tenths of an eV by relaxing. With self-interaction taken out, the study in r²SCAN traps a hole 2.72 eV from the valence-band top, at a charge of 0. Methods can differ by half an eV or more on such a carrier, even on one structure.", "At a charge of −1 at least one starting structure didn't settle, or rearranged the whole cell, and is left out.", "HSE06 often makes so wide a gap too narrow, by a few tenths of an eV or, in the widest, by over 2 eV, so levels may lie further from one edge or both than is given, and one just inside the true gap may be missed.", "The remaining notes are on the crystal's structure and ground state.", "Its volume ends 5% smaller than in the measured structure from which it began. The calculation leaves out thermal and zero-point expansion."]}, "run_times": {"this_property": ["Our DFT code, r²SCAN single point, 2 runs (72 atoms): 10 s (12 k-points) and 28 s (60 k-points) on 16 vCPUs (AMD EPYC).", "Our DFT code, r²SCAN single point with band energies, 3 runs (72 atoms): from 16 s (30 k-points, bands at 4 k-points) to 30 s (12 k-points, bands at 36 k-points) on 16 vCPUs (AMD EPYC), summing to 76 s.", "Our DFT code, HSE06 single point with band energies (72 atoms, 8 k-points, bands at 5 k-points): 3.6 min on 32 vCPUs (AMD EPYC).", "Our DFT code, r²SCAN DFPT Γ-point phonons, permittivity and Born charges with their ground state (72 atoms, 12 k-points, further k-points of its own for the field's response): 4.0 min on 16 vCPUs (AMD EPYC).", "pydefect, finite-size charge corrections, 41 runs: 3 to 9 s each on 4 vCPUs (AMD EPYC), summing to 3.3 min.", "Its runs, timed or not, include those on the perfect crystal, and the semilocal search for the defect's structures."]}}